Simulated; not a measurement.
{"formula": "Ba5Ta4O15", "space_group": "P-3m1", "property": "spin–orbit splittings at the band edges", "method": {"name": "r²SCAN with spin–orbit coupling", "program": "dft", "known_error": "In our tests on 11 semiconductors with no atom heavier than tellurium, r²SCAN's split-off energies were typically 5% under the measured ones (in Carrier and Wei, arXiv:cond-mat/0403409), while its gaps are usually too narrow, and its spin splittings have had only one test against measurement (Sakano et al., arXiv:1205.3005)."}, "notes": ["The bands, and so the gap, were made self-consistent with spin–orbit coupling, with no atom moved.", "The crystal has an inversion, which with time reversal keeps every level twofold, so no band's spins are split.", "The remaining notes are on the crystal's structure and ground state.", "In a wide-gap oxide of Ti, V, Nb, Ta, Mo or W, the gap in r²SCAN is typically 0 to 15% below the measured edge of absorption, by our tests.", "With spin–orbit coupling a gap in r²SCAN is usually too narrow, so it needn't be nearer the real one than the gap without."], "values": {"r²SCAN_gap_without_the_coupling_eV": 3.62, "r²SCAN_gap_with_the_coupling_eV": 3.51, "valence_top_at": "A", "conduction_bottom_at": "Γ", "valence_spin_splitting_meV": 0, "valence_spin_splitting_coefficient_α_eV_Å": 0, "conduction_split_off_energy_eV": 0.34, "conduction_spin_splitting_meV": 0, "conduction_spin_splitting_coefficient_α_eV_Å": 0}, "measured": ["Measured: band gap 3.98 eV (powder, UV-vis diffuse reflectance).", "Measured: optical gap 3.97 eV (hexagonal layered perovskite, powder, 298 K, UV-vis diffuse reflectance)."], "structure": {"cell": {"a": 5.8, "c": 11.849}, "sites": [["Ba", "1a", 0, 0, 0], ["Ba", "2d", "1/3", "2/3", 0.2114], ["Ba", "2d", "1/3", "2/3", 0.5679], ["Ta", "2c", 0, 0, 0.3137], ["Ta", "2d", "1/3", "2/3", 0.8962], ["O", "3e", 0.5, 0, 0], ["O", "6i", 0.1633, 0.8367, 0.3859], ["O", "6i", 0.1689, 0.8311, 0.8093]], "relaxed_in": "r²SCAN", "starting_structure": "a measured one from the Crystallography Open Database"}, "ground_state": {"method": "r²SCAN", "program": "dft", "energy_above_hull_meV_per_atom": 0, "magnetic_order": "none"}, "notes_on_the_results": {"notes": ["Without the coupling, the conduction edge at Γ has three levels within 115 meV. With it, the second pair of levels there lies 140 meV higher than the first, and the third 423 meV higher. That fits one threefold level which the crystal field has split, with a split-off energy of 340 meV, though the levels' orbitals weren't examined.", "Without the coupling, the valence edge isn't a threefold level that lies clear of the other bands, so it gets no split-off energy."]}, "run_times": {"this_property": ["r²SCAN+SOC single point with band energies (24 atoms, 36 k-points, with a search for the band edges): 3.4 min on 16 vCPUs (Intel Xeon)."]}}